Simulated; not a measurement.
{"title": "The residual resistivity of amorphous TaSi2", "composition, at.%": {"Ta": 33.3, "Si": 66.7}, "the perfect crystal": "TaSi2 (C40), P6_222 (180)", "series": ["The residual resistivity of amorphous Ta–Si", "The residual resistivity of TaSi2 (C40) as it loses its order", "The residual resistivity of amorphous silicides"], "method": "The Kubo–Greenwood formula, summed by our own script on the levels and velocities of plane-wave PAW DFT in VASP 6.6.1, in r²SCAN, PBEsol and LDA, all on structures that PBEsol relaxed at 400 eV on 2×2×2 k-points. Each method has one self-consistent run on each cell, on 8 other inequivalent k-points, at 400 eV, with a Gaussian smearing of 0.1 eV and the PBE PAW datasets Si and Ta. The runs have no spin, and no moments were tried. A periodic cell conducts perfectly by itself, so each one's conductivity, as a mean over directions, was summed with an added scattering rate η of 0.1 to 0.5 eV (a Lorentzian's half width), and fitted to 1/(ρ + aη) + cη. The result is the cells' mean ρ, and the extrapolation is our own. The atoms are at rest, so it leaves out phonons, as well as grain boundaries, surfaces, spin–orbit coupling and localisation beyond the cell.", "structures found by": "Three glasses of 141 atoms in a cube were quenched on the learned potential PET-MAD-XS, which has no spin, with every mass set to 40 u. Each random packing was held at 4200 K for 4 ps, cooled to 1260 K at a fixed volume, in 20 ps, and then further at zero pressure. The learned potential PET-MAD relaxed its atoms, and PBEsol then relaxed those and its volume. That is a far faster quench than any real one, and a deposited film may be less dense, differently ordered, partly crystalline or of several phases.", "our tests": "We haven't tested the size of the glass's cell, or the speed of its quench.", "lab check": "This method missed its lab check on glasses. r²SCAN (or PBEsol, for one with moments) was off by a factor of 1.5 on average, where our limit for passing is 1.35, against the measured resistivities of 14 amorphous alloys of transition metals with Si, Al or N. It was too low for 12 of them, and sevenfold too low for the richest in Si. It also put two of Ti with Si in the wrong order, among three pairs that differ only in composition. All were of two elements, only one had N, and none had Cu, Ru, Rh, Ir, B, C, O or two transition metals.", "doubts": ["In our lab check, glasses with 65% of Si or more came out too low, by up to sevenfold."], "results": {"r²SCAN": {"the residual resistivity, in µΩ·cm": 189, "the same from each cell alone, µΩ·cm": [195, 179, 192], "the same from η of 0.2 to 0.6 eV, µΩ·cm": 187, "states at the Fermi level, per eV and atom": 0.37, "the perfect crystal's states there": 0.34, "energy over the perfect crystal, eV per atom": 0.402}, "PBEsol": {"the residual resistivity, in µΩ·cm": 179, "the same from each cell alone, µΩ·cm": [185, 169, 182], "the same from η of 0.2 to 0.6 eV, µΩ·cm": 177, "states at the Fermi level, per eV and atom": 0.4, "the perfect crystal's states there": 0.38, "energy over the perfect crystal, eV per atom": 0.404}, "LDA": {"the residual resistivity, in µΩ·cm": 179, "the same from each cell alone, µΩ·cm": [185, 170, 182], "the same from η of 0.2 to 0.6 eV, µΩ·cm": 178, "states at the Fermi level, per eV and atom": 0.41, "the perfect crystal's states there": 0.37, "energy over the perfect crystal, eV per atom": 0.403}}, "the methods' range, as % of their mean": 5, "each element's rough share of the states at the Fermi level within the atoms' spheres, in r²SCAN, %": {"Ta": 79, "Si": 21}, "the relaxed cells, in PBEsol": {"density, g/cm³": 8.57, "the perfect crystal's density, g/cm³": 9.16, "swelling over the perfect crystal with as many atoms, % by volume (unsure by 0.5 points or more)": 7.0, "shortest and typical distance from an atom of the first element to the nearest of the second, Å": {"Ta–Ta": [2.77, 2.99], "Ta–Si": [2.42, 2.55], "Si–Si": [2.3, 2.44]}}, "the first cell": {"vectors, Å": [[12.915, 0.0, 0.0], [0.0, 12.915, 0.0], [0.0, 0.0, 12.915]], "atoms, Å": [["Si", 2.68, 0.07, 8.29], ["Si", 5.21, 8.19, 2.05], ["Si", 12.53, 10.77, 2.76], ["Si", 3.66, 10.88, 11.93], ["Si", 8.34, 0.46, 6.64], ["Si", 8.33, 12.06, 11.35], ["Si", 10.09, 7.58, 6.49], ["Si", 1.72, 0.66, 3.9], ["Si", 5.93, 9.4, 5.62], ["Si", 0.74, 8.34, 8.7], ["Si", 11.62, 5.82, 1.95], ["Si", 10.01, 10.46, 6.82], ["Si", 10.73, 10.78, 0.9], ["Si", 6.13, 10.73, 12.44], ["Si", 12.69, 6.58, 10.59], ["Si", 2.51, 9.07, 6.35], ["Si", 10.69, 8.12, 9.56], ["Si", 10.03, 5.23, 9.12], ["Si", 7.55, 7.54, 2.73], ["Si", 0.74, 4.67, 4.15], ["Si", 4.38, 6.95, 6.76], ["Si", 8.36, 10.53, 0.5], ["Si", 7.89, 5.81, 12.59], ["Si", 7.72, 9.46, 10.64], ["Si", 8.02, 6.35, 5.13], ["Si", 6.48, 12.85, 2.19], ["Si", 10.25, 6.44, 11.55], ["Si", 11.77, 5.8, 5.6], ["Si", 0.55, 11.45, 12.41], ["Si", 5.96, 0.17, 7.36], ["Si", 7.63, 5.04, 8.3], ["Si", 1.65, 2.68, 5.31], ["Si", 7.67, 11.68, 4.94], ["Si", 2.65, 2.59, 10.48], ["Si", 1.51, 4.89, 1.26], ["Si", 8.33, 12.69, 8.94], ["Si", 11.91, 12.13, 8.29], ["Si", 11.08, 11.37, 11.48], ["Si", 2.94, 7.2, 4.44], ["Si", 4.43, 2.63, 6.28], ["Si", 3.61, 8.63, 0.08], ["Si", 10.17, 2.12, 2.1], ["Si", 3.35, 0.54, 6.07], ["Si", 0.0, 10.64, 6.06], ["Si", 5.69, 9.39, 8.44], ["Si", 3.28, 6.98, 10.84], ["Si", 12.43, 10.14, 9.79], ["Si", 9.48, 9.06, 2.65], ["Si", 10.65, 3.94, 4.43], ["Si", 4.98, 2.28, 11.77], ["Si", 10.38, 2.81, 8.03], ["Si", 3.88, 0.32, 10.6], ["Si", 3.67, 6.37, 0.99], ["Si", 0.14, 1.18, 10.86], ["Si", 7.06, 1.01, 0.19], ["Si", 2.31, 12.41, 0.9], ["Si", 4.2, 1.31, 3.89], ["Si", 6.18, 1.38, 9.61], ["Si", 1.86, 6.54, 7.27], ["Si", 2.11, 11.36, 3.09], ["Si", 12.57, 8.9, 12.21], ["Si", 3.22, 2.0, 0.57], ["Si", 5.29, 12.03, 4.38], ["Si", 1.07, 4.73, 8.48], ["Si", 9.59, 11.25, 3.69], ["Si", 0.72, 1.17, 1.62], ["Si", 11.16, 12.11, 5.47], ["Si", 5.55, 6.71, 9.17], ["Si", 11.56, 0.02, 2.7], ["Si", 8.33, 3.19, 5.03], ["Si", 4.21, 10.9, 1.72], ["Si", 1.66, 7.42, 2.27], ["Si", 7.87, 4.99, 3.24], ["Si", 9.57, 7.14, 1.01], ["Si", 11.11, 1.56, 6.1], ["Si", 1.61, 12.2, 10.37], ["Si", 2.19, 11.33, 5.53], ["Si", 12.67, 6.97, 3.83], ["Si", 4.97, 3.3, 1.64], ["Si", 3.75, 10.67, 9.44], ["Si", 5.62, 6.39, 11.82], ["Si", 9.23, 1.36, 12.22], ["Si", 6.73, 1.31, 4.65], ["Si", 8.33, 2.41, 9.41], ["Si", 5.7, 4.99, 6.54], ["Si", 12.17, 3.44, 1.71], ["Si", 4.72, 2.98, 8.6], ["Si", 11.25, 2.73, 12.18], ["Si", 12.67, 1.63, 8.47], ["Si", 1.47, 4.89, 10.89], ["Si", 12.83, 8.07, 6.25], ["Si", 8.62, 8.68, 8.51], ["Si", 3.83, 5.3, 3.1], ["Si", 7.3, 3.41, 12.87], ["Ta", 11.59, 0.38, 0.07], ["Ta", 7.54, 2.5, 2.44], ["Ta", 12.17, 5.1, 12.6], ["Ta", 7.13, 8.29, 0.18], ["Ta", 1.47, 7.01, 12.68], ["Ta", 11.81, 8.49, 1.77], ["Ta", 2.49, 3.09, 2.89], ["Ta", 9.08, 12.71, 1.57], ["Ta", 9.87, 10.67, 9.45], ["Ta", 1.42, 10.81, 8.15], ["Ta", 10.04, 6.59, 3.71], ["Ta", 9.44, 0.85, 4.3], ["Ta", 11.19, 9.36, 4.68], ["Ta", 1.56, 9.78, 1.1], ["Ta", 3.7, 4.54, 12.05], ["Ta", 7.07, 7.39, 7.1], ["Ta", 4.75, 12.84, 0.11], ["Ta", 6.91, 10.22, 2.77], ["Ta", 12.13, 3.72, 9.9], ["Ta", 6.04, 11.73, 9.92], ["Ta", 5.55, 3.66, 4.22], ["Ta", 3.06, 4.84, 5.62], ["Ta", 3.32, 8.28, 8.58], ["Ta", 12.54, 3.63, 6.59], ["Ta", 1.14, 9.09, 4.13], ["Ta", 3.99, 9.71, 3.96], ["Ta", 9.93, 8.92, 12.03], ["Ta", 6.06, 5.66, 1.54], ["Ta", 3.52, 5.15, 8.92], ["Ta", 9.3, 4.02, 11.26], ["Ta", 8.39, 9.08, 4.98], ["Ta", 1.88, 9.44, 10.92], ["Ta", 12.04, 6.43, 8.06], ["Ta", 9.45, 4.47, 1.19], ["Ta", 5.59, 6.91, 4.45], ["Ta", 0.95, 2.87, 12.58], ["Ta", 6.31, 4.08, 10.42], ["Ta", 7.87, 6.82, 10.26], ["Ta", 0.58, 0.39, 6.37], ["Ta", 5.2, 8.84, 10.95], ["Ta", 9.55, 4.96, 6.6], ["Ta", 4.34, 11.15, 6.92], ["Ta", 12.4, 2.17, 3.91], ["Ta", 6.91, 2.7, 7.15], ["Ta", 7.48, 10.81, 7.31], ["Ta", 2.28, 2.53, 7.8], ["Ta", 10.44, 0.91, 9.99]]}, "run_times": ["melting and quenching, on the learned potential PET-MAD-XS, 3 runs (141 atoms): 872 to 912 s each on 4 vCPUs (AMD EPYC).", "relaxations with the learned potential PET-MAD, and not DFT, 4 runs (141 to 189 atoms): 24 to 50 s each on 4 vCPUs (AMD EPYC).", "PBEsol relaxation, in VASP, 5 runs (141 to 189 atoms): 328 to 1,342 s each on 32 vCPUs (AMD EPYC, Intel Xeon).", "r²SCAN single point with optical matrix elements, in VASP, 6 runs (141 to 189 atoms): 554 to 1,255 s each on 32 vCPUs (AMD EPYC, Intel Xeon).", "PBEsol single point with optical matrix elements, in VASP, 6 runs (141 to 189 atoms): 329 to 1,079 s each on 32 vCPUs (AMD EPYC, Intel Xeon).", "LDA single point with optical matrix elements, in VASP, 6 runs (141 to 189 atoms): 278 to 1,796 s each on 32 vCPUs (AMD EPYC)."]}